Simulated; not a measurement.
{"property": "binding energies and charge levels of a defect pair", "host": "silicon", "formula": "Si", "space_group": "Fd-3m", "defect": "Al on a site of Si next to an interstitial Co", "symbol": "Al_Si–Co_i", "method": "The defects' values and the gaps are calculated by DFT, and not measured. The main ones are the hybrid HSE06's, with r²SCAN's beside them where those were obtained. The program is the DFT code (and for some runs version 0.2.0), a plane-wave PAW code, at 420 eV, with one mean-value k-point in each supercell. In every functional the cell is held at r²SCAN's lattice, and the host's sites and the distances between them are r²SCAN's. At each charge r²SCAN relaxed many starts in the small cell (sites, bonds made or broken, spins and random moves), and the best of those in the main cell. HSE06 then relaxed the best few at the charges that might be stable, with further starts where a carrier might settle on one atom. In the main cell the lowest states' energies add r²SCAN's change from that k-point to a 2×2×2 mesh. Charged cells have Kumagai and Oba's correction (Phys. Rev. B 89, 195205), by our own code, with the static permittivity. Band edges are the perfect crystal's in the same functional, a hybrid's from a coarse mesh plus r²SCAN's change to a fine one, and they aren't shifted to the measured gap. As a check of the size, r²SCAN's lowest structures were relaxed again in the large cell. There is no spin–orbit coupling, dispersion term or vibrational energy. Each run's spin is collinear and fixed. Open shells with no net spin were tried only on dangling bonds in a covalent crystal, or where some moments had turned over by themselves. Holes on separate anions were mostly tried only with parallel spins, so their net spin is undecided.", "known_error": "Against 60 measured levels of pairs, most of them in Si and none a deep one in an oxide, this method's HSE06 missed by 0.09 eV on average and by at most 0.42, so close levels or spins may be in the wrong order, and 14 of the 60 came out metastable or at or beyond a band's edge. Against 18 measured binding energies HSE06 missed by 0.21 eV on average and by at most 0.74, nearly always binding too strongly. Other functionals' values weren't checked against measurements. Levels in wide-gap oxides and nitrides are probably less sure, since they move with the share of exact exchange. The large cell moved about 95% of r²SCAN's levels and bindings by 0.09 eV or less, though it tends to move a layered host's further. Searching 61 defects again, with three times the random moves, found a lower state in HSE06 for 5 of them, by 0.2 to 0.5 eV, and at 7 of 183 stable charges.", "definitions": "The two parts are nearest neighbours of their kinds of site, and an interstitial lies beside its partner or on an atom beside it. A binding energy is the separate parts' energy less the pair's, so it's positive where they attract. At a fixed charge the parts share it in the cheapest way that their counted states allow, which may leave a hole (h⁺) or an electron (e⁻) to the crystal. At a given Fermi level each has its own stable charge, and electrons come and go at that level. A neutral defect is the lowest of its neutral state and its charged ones with their carriers given to the crystal, at the band's edge or self-trapped. Each charge has the lowest sites, shape and spin that were found for it, so a level may join states on unlike sites. Levels are thermodynamic. Stable charges, structures and unlabelled values are HSE06's. A level at or just beyond an edge is of a localised state, and may lie inside the real gap, above all where HSE06's is too narrow. Another functional's values are for the same charges, from its own valence band, and may lie outside its own gap. They're left out where no such state was obtained in it, or its lowest isn't counted. A state isn't counted if a carrier has over 30% of its weight spread on the far half of the atoms, so shallow, hydrogen-like levels are missing, and such a donor or acceptor shows as charged across the gap. Nor is one in which the host breaks down at an extreme charge, by joining its anions with more holes than the parts bring or by further atoms leaving their sites, though most that have a milder charge's shape do count, as do most pairs with v_O at +2. Such states weren't searched in full. A state's energy is its cell's less the perfect cell's, with its electrons exchanged at the valence band's top and no reservoir for its atoms. Its nearest atoms are in Å from its middle. An atom's moment is the spin in its share of the cell, which can be a neighbour's dangling bond's. A small v is a vacancy.", "notes_with_values_in_HSE06_unless_they_name_another_method": ["Some of these results are doubtful; see the notes after them."], "band_gap_eV": {"HSE06": 1.14, "r2SCAN": 0.77}, "binding_energies": {"at_fixed_charge": [{"reaction": "Al_Si(-1) + Co_i(+1) → Al_Si–Co_i(0)", "binding_eV": {"HSE06": 0.67, "r2SCAN": 0.66, "r2SCAN_in_the_large_cell": 0.66}}], "by_fermi_level_in_HSE06": [{"fermi_level": "the valence band's top", "reaction": "Al_Si(-1) + Co_i(+1) → Al_Si–Co_i(0)", "binding_eV": {"HSE06": 0.67}}, {"fermi_level": "mid-gap", "reaction": "Al_Si(-1) + Co_i(+1) → Al_Si–Co_i(0)", "binding_eV": {"HSE06": 0.67}}, {"fermi_level": "the conduction band's bottom", "reaction": "Al_Si(-1) + Co_i(0) → Al_Si–Co_i(0) + e⁻", "binding_eV": {"HSE06": 0.61}}], "between_neutral_defects_in_HSE06": {"binding_eV": {"HSE06": 1.76}, "with_their_carriers_in_the_crystal": ["Al_Si(-1)"]}}, "stable_charges_in_HSE06": [0], "charge_transition_levels": [], "parts_alone": {"Al_Si": {"stable_charges_in_HSE06": [-1], "charge_transition_levels": []}, "Co_i": {"stable_charges_in_HSE06": [1, 0], "charge_transition_levels": [{"transition": "(+1/0)", "above_valence_band_eV": {"HSE06": 1.09, "r2SCAN": 0.53, "r2SCAN_in_the_large_cell": 0.53}, "below_conduction_band_in_HSE06_eV": 0.05}]}}, "states": [{"method": "HSE06, with r²SCAN's change to the finer mesh in its energy", "charge": 2, "stable_for_fermi_levels_eV": null, "net_spin_μB": 0, "structure": "One Co lies between the sites, with 1 Al at 2.21 Å and 9 Si at 2.45 to 3.06 Å. One Al lies 0.32 Å from a 4-fold site of Si, with 1 Co at 2.21 Å and 4 Si at 2.34 to 2.57 Å. Those two atoms are 2.21 Å apart.", "energy_eV": {"HSE06": -5023.167}, "of_which_Kumagai_Oba_correction_eV": 0.466}, {"method": "HSE06, with r²SCAN's change to the finer mesh in its energy", "charge": 1, "stable_for_fermi_levels_eV": null, "net_spin_μB": 3, "structure": "One Al lies on a 4-fold site of Si, with 4 Si at 2.40 to 2.53 Å and 1 Co at 2.67 Å. One Co lies between the sites, with 9 Si at 2.38 to 2.84 Å and 1 Al at 2.67 Å. Those two atoms are 2.67 Å apart. Its largest moments, in μB, are 1.96 on Co, 0.14 on Si, 0.14 on Si and 0.10 on Al.", "energy_eV": {"HSE06": -5024.462}, "of_which_Kumagai_Oba_correction_eV": 0.144}, {"method": "HSE06, with r²SCAN's change to the finer mesh in its energy", "charge": 0, "stable_for_fermi_levels_eV": [0.0, 1.14], "net_spin_μB": 2, "structure": "One Al lies on a 4-fold site of Si, with 4 Si at 2.38 to 2.47 Å and 1 Co at 2.42 Å. One Co lies between the sites, with 1 Al at 2.42 Å and 9 Si at 2.47 to 2.77 Å. Those two atoms are 2.42 Å apart. Its largest moments, in μB, are 1.80 on Co.", "energy_eV": {"HSE06": -5024.712}, "of_which_Kumagai_Oba_correction_eV": 0, "nearest_atoms": ["Al -0.70 0.70 -0.70", "Co 0.70 -0.70 0.70", "Si -2.08 2.07 -2.07", "Si 2.15 -2.15 -0.66", "Si 2.15 0.66 2.15", "Si 0.78 2.00 0.78", "Si 0.78 -0.78 -2.00", "Si -0.67 -2.16 2.16", "Si -2.00 -0.78 0.78", "Si 0.74 -0.74 3.47", "Si 0.74 -3.47 0.74", "Si 3.47 -0.74 0.74"], "next_state_found": {"method": "HSE06, with r²SCAN's change to the finer mesh in its energy", "higher_by_eV": {"HSE06": 0.2}, "net_spin_μB": 2, "structure": "One Co lies between the sites, with 9 Si at 2.41 to 2.76 Å and 1 Al at 2.77 Å. One Al lies on a 4-fold site of Si, with 4 Si at 2.41 to 2.45 Å and 1 Co at 2.77 Å. Those two atoms are 2.77 Å apart. Its largest moments, in μB, are 1.81 on Co."}}, {"method": "HSE06, with r²SCAN's change to the finer mesh in its energy", "charge": -1, "stable_for_fermi_levels_eV": null, "net_spin_μB": 1, "structure": "One Al lies on a 4-fold site of Si, with 4 Si at 2.40 to 2.44 Å and 1 Co at 2.60 Å. One Co lies between the sites, with 8 Si at 2.32 to 2.78 Å and 1 Al at 2.60 Å. Those two atoms are 2.60 Å apart. Its largest moments, in μB, are 1.15 on Co.", "energy_eV": {"HSE06": -5023.086}, "of_which_Kumagai_Oba_correction_eV": 0.052}, {"method": "HSE06, with r²SCAN's change to the finer mesh in its energy", "charge": -2, "stable_for_fermi_levels_eV": null, "net_spin_μB": 0, "structure": "One Al lies on a 4-fold site of Si, with 4 Si at 2.42 to 2.43 Å and 1 Co at 3.05 Å. One Co lies between the sites, with 6 Si at 2.28 to 2.34 Å. Those two atoms are 3.05 Å apart.", "energy_eV": {"HSE06": -5021.254}, "of_which_Kumagai_Oba_correction_eV": 0.308}], "search": {"charges_tried": [-2, -1, 0, 1, 2], "r2SCAN_relaxations_in_the_small_cell": 297, "r2SCAN_relaxations_in_the_main_cell": 38, "HSE06_relaxations": 12}, "host_crystal": {"lattice": "relaxed in r²SCAN", "primitive_cell_Å": ["0.0000 2.7221 -2.7221", "-2.7221 -2.7221 0.0000", "0.0000 2.7221 2.7221"], "atoms_Å": ["Si -2.0415 0.6805 -2.0416", "Si -0.6805 2.0416 2.0416"], "static_permittivity_in_r2SCAN_xx_yy_zz": [11.7, 11.7, 11.7], "supercells": {"small": {"atoms": 64, "nearest_image_Å": 10.9}, "main": {"atoms": 216, "nearest_image_Å": 16.3, "matrix": [[-3, -6, -3], [-3, 0, 3], [-3, 0, -3]], "k_point": [0.23, -0.23, -0.25]}, "large": {"atoms": 512, "nearest_image_Å": 21.8}}}, "notes_on_the_results": {"notes_with_values_in_HSE06_unless_they_name_another_method": ["Co_i(0) has another spin within 0.1 eV, so its spin is undecided."]}, "run_times": ["search of many r²SCAN relaxations, four at a time, in the small cell, 9 runs (64 to 65 atoms): 233 to 2,216 s each on 16 vCPUs (AMD EPYC).", "r²SCAN relaxation, in the main cell, 39 runs: 70 to 1,990 s each on 8 vCPUs (AMD EPYC).", "HSE06 band edges, in the primitive cell (2 atoms): 7 s on 32 vCPUs (AMD EPYC).", "r²SCAN band edges, in the primitive cell, 2 runs (2 atoms): 6 to 14 s each on 32 vCPUs (AMD EPYC).", "HSE06 relaxation, in the main cell, 13 runs: 7 to 40 s each on one H100.", "r²SCAN single point, in the main cell on 2×2×2 k-points, 23 runs: 87 to 725 s each on 16 vCPUs (AMD EPYC, Intel Xeon).", "r²SCAN single point, in the main cell, 11 runs: 72 to 205 s each on 8 vCPUs (AMD EPYC).", "r²SCAN relaxation, in the large cell: 113 s on 32 vCPUs (AMD EPYC).", "r²SCAN relaxation, in the large cell: 17 s on one H100."]}